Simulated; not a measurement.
{"formula": "Ac2Ni2I", "space_group": "P-6m2", "property": "electric field gradients and quadrupole couplings", "method": {"name": "r²SCAN+rVV10", "program": "our DFT code", "known_error": "In our tests on 74 crystals, 83 quadrupole couplings of various elements lay typically 10% from the measured ones, and within 25% four times in five, though small ones can be far off."}, "notes": ["The gradients are for atoms at rest. Vzz is the tensor's principal value of largest size. A coupling is the size of eQVzz/h, for the isotope's tabulated quadrupole moment Q (Stone, IAEA, INDC(NDS)-0833, 2021). A site's number counts its element's sites in the structure's order.", "Spin–orbit coupling is left out, which can move the gradients at and beside I. In our tests it moved some heavy elements' by next to nothing, and Bi's in Bi₂Se₃ by over half.", "We haven't compared a gradient at Ac with measurement, so the known error doesn't cover it."], "caution": "Some of these results are doubtful; see the notes after them.", "structure": {"cell": {"a": 4.181, "c": 9.251}, "sites": [["Ac", "2g", 0, 0, 0.2076], ["Ni", "1c", "1/3", "2/3", 0], ["Ni", "1e", "2/3", "1/3", 0], ["I", "1d", "1/3", "2/3", 0.5]], "relaxed_in": "r²SCAN+rVV10", "starting_structure": "a calculated one, made by putting other elements into a structure from the Materials Project or the Crystallography Open Database and relaxing it with the learned potential PET-OMat"}, "values": {"sites": {"Ac": {"Vzz_1e21_V_per_m2": -6.91, "asymmetry": 0.0}, "Ni1": {"Vzz_1e21_V_per_m2": 2.71, "asymmetry": 0.0, "isotope": "61Ni", "quadrupole_coupling_size_MHz": 10.6, "highest_NQR_line_MHz": 5.31}, "Ni2": {"Vzz_1e21_V_per_m2": 3.15, "asymmetry": 0.0, "isotope": "61Ni", "quadrupole_coupling_size_MHz": 12.3, "highest_NQR_line_MHz": 6.17}, "I": {"Vzz_1e21_V_per_m2": 12.6, "asymmetry": 0.0, "Vzz_axis": "along c", "isotope": "127I", "quadrupole_coupling_size_MHz": 209, "highest_NQR_line_MHz": 62.8}}}, "ground_state": {"method": "r²SCAN+rVV10", "program": "our DFT code", "energy_above_hull_meV_per_atom": 0, "magnetic_order": "none"}, "notes_on_the_results": {"notes": ["By Löwdin's projections, I's p orbital along the axis of Vzz holds 1.65 electrons, and the two across it 1.75 each on average. These counts move charge from anions to cations, so they compare only between sites with like neighbours, and to about 0.03 electron. In our tests an imbalance of under 0.2 electron followed the gradient poorly.", "The gradient at Ni1 and Ni2 is less sure than the known error says. In our repeats of gradients over 0.3 × 10²¹ V/m² that passed our other checks, our DFT code's and VASP's sizes differed by over a quarter at 17 of 48 sites of Ni and 12 of 44 of Ir, against 4% of all others.", "At Ac, Ni1 and Ni2, a coarser mesh of k-points may change the gradient by up to a quarter, or by 0.04 × 10²¹ V/m² where it is small."]}, "run_times": {"this_property": ["Our DFT code, r²SCAN+rVV10 single point with electric field gradients (5 atoms, 3,600 k-points): 15 s on 16 vCPUs (AMD EPYC).", "Our DFT code, r²SCAN+rVV10 single point with electric field gradients (5 atoms, 1,575 k-points): 77 s on 4 vCPUs (Intel Xeon).", "Our DFT code, r²SCAN+rVV10 single point (5 atoms, 864 k-points): 73 s on 4 vCPUs (Intel Xeon).", "Together these used 14 vCPU-minutes."]}}